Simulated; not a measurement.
{"material": "monolayer GeS on Ti(11-20)", "family": "contacts to monolayer semiconductors", "design": {"channel": "GeS", "contact": "Ti", "face": "(11-20)"}, "system": "monolayer GeS on Ti(11-20)", "channel": "GeS", "contact": "Ti", "contact_structure": "hcp", "contact_face": "(11-20)", "method": "One unstrained sheet on a slab of the contact, relaxed in r²SCAN+rVV10 by our DFT code, with 0.1 eV of Gaussian smearing, from a structure that the learned potential PET-MAD had chosen and relaxed. The free sheet's HSE06 band edges, with spin–orbit shifts from r²SCAN in VASP, are placed by the electrostatic potential at the sheet's innermost atoms. The values are the cells' weighted mean.", "check_against_measurements": {"summary": "Against published spectra of 18 monolayers on clean conductors (such as those of Bruix et al.), hole barriers were 0.20 eV off (root mean square, and 0.64 at worst), and the change from one channel to another 0.13 eV off, while three monolayer transistors' electron barriers (Xing et al. and Liu et al.) were 0.16 to 0.63 eV under the calculated ones. The change from one contact to another is much less sure: in those spectra it was 0.23 eV off, no better than predicting no change (0.20), and in devices, mostly of thicker flakes that were calculated as one sheet, it was 0.34 eV off against 0.42, a gain that rests on one laboratory's series, with only 5 of 14 large calculated changes measured at half their size or more. One more measured contact gave no result, as its relaxation didn't settle. A later comparison, with one spectrum each of MoSSe, WSSe, PtTe₂, phosphorene, arsenene and PbI₂ (such as that of Sakano et al.), was worse: their hole barriers were 0.38 eV off (0.73 for phosphorene), and a change of channel 0.41 eV, against 0.73 for predicting none. Beyond those, only the dichalcogenides of Mo and W, PtSe₂, InSe and GaSe were compared. The other properties, the metallic compounds and most of the other contacts weren't.", "properties": {"electron barrier": {"bar": "missed, with an error of 0.23 eV in a change of contact in spectra, against 0.20 for predicting no change, though it met the bar in devices and, over all the spectra, for a change of channel", "least_change_taken_as_resolved": "0.45 eV"}, "hole barrier": {"bar": "missed, with an error of 0.23 eV in a change of contact in spectra, against 0.20 for predicting no change, though it met the bar in devices and, over all the spectra, for a change of channel", "least_change_taken_as_resolved": "0.45 eV"}}, "failed": {"a barrier's change between two contacts, against spectra": "an error in a change of 0.23 eV, against a bar of 0.40 and 0.20 for predicting no change, though it beat that against devices"}}, "limits": "This is an ideal, clean and static contact to an undoped sheet, unlike a metal that is evaporated straight onto one. The free sheet's edges are moved rigidly, which leaves out the contact's screening of the gap and the mixing of their states. Barriers read from transistors can be far lower. Only pure Fe, Co and Ni have spin, and no charge density wave is looked for, though a contact's free top layer can relax into one. The sheet can shift one thin slab's work function by up to about 0.3 eV.", "caution": "Some of these results are doubtful; see the notes after them.", "definitions": "The electron barrier is the sheet's conduction edge less the Fermi level, and the hole barrier the Fermi level less its valence edge. The spacing is between the two facing planes of atoms. The work of separation parts the two without letting either relax.", "free_sheet": {"structure": "puckered", "lattice_A": [3.532, 4.607], "ionisation_energy_eV": 5.555, "electron_affinity_eV": 3.155}, "values": {"electron_barrier_eV": 1.554, "hole_barrier_eV": 0.846, "work_function_of_slab_underside_eV": 3.353, "vacuum_level_change_on_adding_sheet_eV": 1.322, "rigid_work_of_separation_J_per_m2": 8.694, "spacing_between_outer_planes_A": -0.007}, "cells": [{"contact_thickness": "6 planes", "contact_strains": [0.0449, -0.004], "area_A2": 48.82, "weight": 0.5, "values": {"electron_barrier_eV": 1.554, "hole_barrier_eV": 0.845, "work_function_of_slab_underside_eV": 3.357, "vacuum_level_change_on_adding_sheet_eV": 1.317, "rigid_work_of_separation_J_per_m2": 8.69, "spacing_between_outer_planes_A": -0.004}, "largest_force_eV_per_A": 0.093, "structure_from_learned_potential": {"cell_A": [[0.0, 4.607, 0.0], [-10.597, 0.0, 0.0], [0.0, 0.0, 25.648]], "symbols": ["Ge", "Ge", "S", "S", "Ge", "Ge", "S", "S", "Ge", "Ge", "S", "S", "Ti", "Ti", "Ti", "Ti", "Ti", "Ti", "Ti", "Ti", "Ti", "Ti", "Ti", "Ti", "Ti", "Ti", "Ti", "Ti", "Ti", "Ti", "Ti", "Ti", "Ti", "Ti", "Ti", "Ti"], "positions_A": [[-16.953, 1.785, 15.113], [-15.798, 3.893, 18.648], [-17.598, 2.459, 18.52], [-16.037, 4.575, 16.27], [-13.371, 2.732, 13.874], [-12.289, 3.808, 18.61], [-14.101, 2.347, 17.922], [-12.263, 4.885, 16.446], [-11.253, 2.213, 15.573], [-8.596, 4.006, 18.03], [-10.436, 2.45, 18.023], [-8.811, 4.264, 15.172], [-5.131, -0.671, 14.0], [-0.5, -0.172, 14.376], [-3.555, 1.21, 15.65], [-8.796, 1.991, 14.351], [-8.081, -0.211, 12.738], [-2.653, 0.348, 12.635], [-6.262, 1.983, 12.558], [-0.531, 2.234, 12.654], [0.0, 0.0, 11.181], [-5.299, 0.0, 11.181], [-8.831, 2.303, 11.181], [-3.532, 2.303, 11.181], [-2.649, 0.0, 9.748], [-7.948, 0.0, 9.748], [-0.883, 2.303, 9.748], [-6.182, 2.303, 9.748], [-5.299, 0.0, 8.325], [0.0, 0.0, 8.325], [-3.532, 2.303, 8.325], [-8.831, 2.303, 8.325], [-7.948, 0.0, 7.0], [-2.649, 0.0, 7.0], [-6.182, 2.303, 7.0], [-0.883, 2.303, 7.0]]}, "structure_after_dft": {"cell_A": [[0.0, 4.607, 0.0], [-10.597, 0.0, 0.0], [0.0, 0.0, 25.648]], "symbols": ["Ge", "Ge", "S", "S", "Ge", "Ge", "S", "S", "Ge", "Ge", "S", "S", "Ti", "Ti", "Ti", "Ti", "Ti", "Ti", "Ti", "Ti", "Ti", "Ti", "Ti", "Ti", "Ti", "Ti", "Ti", "Ti", "Ti", "Ti", "Ti", "Ti", "Ti", "Ti", "Ti", "Ti"], "positions_A": [[-17.265, 2.322, 14.959], [-15.94, 4.23, 18.796], [-17.675, 2.694, 18.644], [-15.863, 4.647, 16.314], [-14.021, 2.308, 13.791], [-12.181, 4.402, 18.615], [-14.076, 2.752, 18.433], [-12.649, 5.304, 16.298], [-11.696, 2.447, 15.222], [-8.683, 4.267, 18.136], [-10.516, 2.849, 18.08], [-8.945, 4.629, 15.038], [-5.027, -0.022, 13.958], [-0.578, 0.062, 14.345], [-4.314, 2.289, 16.195], [-9.109, 2.325, 14.146], [-7.814, 0.007, 12.835], [-2.621, -0.002, 12.497], [-6.21, 2.298, 12.505], [-0.915, 2.27, 12.574], [0.0, 0.0, 11.189], [-5.299, 0.0, 11.189], [-8.831, 2.303, 11.189], [-3.532, 2.303, 11.189], [-2.649, 0.0, 9.73], [-7.948, 0.0, 9.73], [-0.883, 2.303, 9.73], [-6.182, 2.303, 9.73], [-5.299, 0.0, 8.309], [0.0, 0.0, 8.309], [-3.532, 2.303, 8.309], [-8.831, 2.303, 8.309], [-7.948, 0.0, 6.983], [-2.649, 0.0, 6.983], [-6.182, 2.303, 6.983], [-0.883, 2.303, 6.983]]}}, {"contact_thickness": "7 planes", "contact_strains": [0.0449, -0.004], "area_A2": 48.82, "weight": 0.5, "values": {"electron_barrier_eV": 1.554, "hole_barrier_eV": 0.846, "work_function_of_slab_underside_eV": 3.349, "vacuum_level_change_on_adding_sheet_eV": 1.326, "rigid_work_of_separation_J_per_m2": 8.699, "spacing_between_outer_planes_A": -0.011}, "largest_force_eV_per_A": 0.061, "structure_from_learned_potential": {"cell_A": [[0.0, 4.607, 0.0], [-10.597, 0.0, 0.0], [0.0, 0.0, 27.016]], "symbols": ["Ge", "Ge", "S", "S", "Ge", "Ge", "S", "S", "Ge", "Ge", "S", "S", "Ti", "Ti", "Ti", "Ti", "Ti", "Ti", "Ti", "Ti", "Ti", "Ti", "Ti", "Ti", "Ti", "Ti", "Ti", "Ti", "Ti", "Ti", "Ti", "Ti", "Ti", "Ti", "Ti", "Ti", "Ti", "Ti", "Ti", "Ti"], "positions_A": [[-16.947, 1.86, 16.582], [-15.824, 3.79, 20.016], [-17.624, 2.365, 19.924], [-16.032, 4.627, 17.736], [-13.41, 2.802, 15.257], [-12.265, 3.777, 19.984], [-14.108, 2.348, 19.305], [-12.286, 4.86, 17.818], [-11.3, 2.206, 16.91], [-8.634, 3.925, 19.555], [-10.421, 2.405, 19.395], [-8.8, 4.363, 16.598], [-5.104, -0.623, 15.447], [-0.433, -0.126, 15.733], [-3.565, 1.308, 17.118], [-8.809, 2.085, 15.804], [-8.054, -0.163, 14.198], [-2.639, 0.366, 14.019], [-6.218, 2.004, 14.038], [-0.557, 2.259, 14.093], [0.0, 0.0, 12.632], [-5.299, 0.0, 12.632], [-8.831, 2.303, 12.632], [-3.532, 2.303, 12.632], [-2.649, 0.0, 11.212], [-7.948, 0.0, 11.212], [-0.883, 2.303, 11.212], [-6.182, 2.303, 11.212], [-5.299, 0.0, 9.741], [0.0, 0.0, 9.741], [-3.532, 2.303, 9.741], [-8.831, 2.303, 9.741], [-7.948, 0.0, 8.325], [-2.649, 0.0, 8.325], [-6.182, 2.303, 8.325], [-0.883, 2.303, 8.325], [0.0, 0.0, 7.0], [-5.299, 0.0, 7.0], [-8.831, 2.303, 7.0], [-3.532, 2.303, 7.0]]}, "structure_after_dft": {"cell_A": [[0.0, 4.607, 0.0], [-10.597, 0.0, 0.0], [0.0, 0.0, 27.016]], "symbols": ["Ge", "Ge", "S", "S", "Ge", "Ge", "S", "S", "Ge", "Ge", "S", "S", "Ti", "Ti", "Ti", "Ti", "Ti", "Ti", "Ti", "Ti", "Ti", "Ti", "Ti", "Ti", "Ti", "Ti", "Ti", "Ti", "Ti", "Ti", "Ti", "Ti", "Ti", "Ti", "Ti", "Ti", "Ti", "Ti", "Ti", "Ti"], "positions_A": [[-17.261, 2.312, 16.388], [-15.89, 4.207, 20.247], [-17.619, 2.667, 20.091], [-15.85, 4.643, 17.761], [-14.04, 2.313, 15.227], [-12.14, 4.387, 20.033], [-14.027, 2.734, 19.852], [-12.617, 5.277, 17.706], [-11.693, 2.433, 16.64], [-8.631, 4.239, 19.56], [-10.463, 2.828, 19.544], [-8.924, 4.62, 16.471], [-5.039, -0.029, 15.403], [-0.546, 0.051, 15.77], [-4.298, 2.277, 17.638], [-9.108, 2.316, 15.574], [-7.805, 0.006, 14.275], [-2.628, -0.0, 13.952], [-6.217, 2.292, 13.936], [-0.925, 2.263, 13.999], [0.0, 0.0, 12.628], [-5.299, 0.0, 12.628], [-8.831, 2.303, 12.628], [-3.532, 2.303, 12.628], [-2.649, 0.0, 11.159], [-7.948, 0.0, 11.159], [-0.883, 2.303, 11.159], [-6.182, 2.303, 11.159], [-5.299, 0.0, 9.721], [0.0, 0.0, 9.721], [-3.532, 2.303, 9.721], [-8.831, 2.303, 9.721], [-7.948, 0.0, 8.297], [-2.649, 0.0, 8.297], [-6.182, 2.303, 8.297], [-0.883, 2.303, 8.297], [0.0, 0.0, 6.97], [-5.299, 0.0, 6.97], [-8.831, 2.303, 6.97], [-3.532, 2.303, 6.97]]}}], "notes_on_the_results": {"notes": ["in the first cell, the contact's top atoms have rearranged, by up to 1.05 Å over the learned potential's relaxation and DFT's, while the slab's underside was held flat, so the barriers and the step in the vacuum level include any change that this makes in the contact", "in the first cell, the atoms of the sheet's lowest plane lie from −0.87 to 0.56 Å over the contact's top plane, and the barriers are means over places that differ by up to 0.26 eV", "in the second cell, the contact's top atoms have rearranged, by up to 1.06 Å over the learned potential's relaxation and DFT's, while the slab's underside was held flat, so the barriers and the step in the vacuum level include any change that this makes in the contact", "in the second cell, the atoms of the sheet's lowest plane lie from −0.87 to 0.54 Å over the contact's top plane, and the barriers are means over places that differ by up to 0.28 eV", "a bond in the sheet has changed by over 10%, so the barriers only say where the free sheet's edges would lie"]}, "run_times": ["starting structure from the learned potential PET-MAD, 2 runs (36 to 40 atoms): 54 to 60 s each on 16 vCPUs (AMD EPYC).", "r²SCAN+rVV10 relaxation in our DFT code, 2 runs (36 to 40 atoms): 735 to 1,006 s each on 16 vCPUs (AMD EPYC, Intel Xeon).", "r²SCAN+rVV10 single point in our DFT code, 2 runs (36 to 40 atoms): 64 to 81 s each on 16 vCPUs (AMD EPYC).", "r²SCAN+rVV10 single points on the whole and its two parts in our DFT code, 2 runs (36 to 40 atoms): 154 to 243 s each on 16 vCPUs (AMD EPYC)."]}